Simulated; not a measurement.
{"formula": "Tl2BiPuS4", "space_group": "P2/m", "property": "magnetic ground state among collinear orders", "method": {"name": "r²SCAN+rVV10", "program": "dft", "known_error": "On compounds of Ce, Yb and the actinides in our tests, it told rightly whether a magnet has a net moment or is an antiferromagnet in 29 of 41, and gave moments to 30 of 43 that have no magnetic order."}, "notes": ["The moments are spins alone, and a site's is that within a sphere whose radius is about 0.4 of its atom's shortest bond.", "The values with spin–orbit coupling rest on a further run, with no atom moved and the spins started along c. All the others leave it out. A small change in an actinide's spin doesn't show that the coupling matters little.", "A partly filled 5f shell has several states in r²SCAN, and a calculation can end in one that is up to 0.1 eV per atom above the lowest, with another gap and another ranking of the magnetic orders.", "The moments on plutonium are the spins alone, without the orbital moment, which opposes the spin and is usually as large or larger. The real moments on plutonium, and their order, may be quite different, or they may vanish. With five 5f electrons plutonium's real moment is about 1 μB at most, and with six it is zero, so a larger spin here doesn't mean a larger real moment.", "r²SCAN puts the filled 5f levels of plutonium too high and the empty ones too low, so the real gap may be much wider than r²SCAN's.", "The ground state's two gaps alone don't show whether spin–orbit coupling has inverted the bands.", "With spin–orbit coupling a gap in r²SCAN+rVV10 is usually too narrow, unless the bands are inverted, so it needn't be nearer the real one than the gap without."], "caution": "Some of these results are doubtful; see the notes after them.", "structure": {"cell": {"a": 7.095, "b": 4.12, "c": 7.73, "beta": 107.94}, "sites": [["Tl", "1a", 0, 0, 0], ["Tl", "1e", 0.5, 0.5, 0], ["Bi", "1f", 0, 0.5, 0.5], ["Pu", "1g", 0.5, 0, 0.5], ["S", "2m", 0.2399, 0, 0.7086], ["S", "2n", 0.2691, 0.5, 0.2948]], "relaxed_in": "r²SCAN+rVV10", "starting_structure": "a calculated one from the Alexandria database"}, "values": {"magnetic_order": "antiferromagnetic", "kind_of_order_is_decided_in_this_method": true, "net_moment_μB_per_formula_unit": 0.0, "site_moments_μB": {"Pu": [4.72, -4.72]}, "with_spin_orbit": {"sizes_of_spin_moments_μB": {"Pu": 4.51}}, "without_it_on_the_same_k_points": {"sizes_of_spin_moments_μB": {"Pu": 4.72}}, "list_of_orders": [{"order": "the ground state's order (spins opposed in all of the Pu–Pu pairs at 4.12 Å, all at 7.10 Å and none at 7.73 Å)", "energy_meV_per_magnetic_atom": -3.6}, {"order": "spins opposed in all of the Pu–Pu pairs at 4.12 Å, none at 7.10 Å and all at 7.73 Å", "energy_meV_per_magnetic_atom": -3.0}, {"order": "spins opposed in all of the Pu–Pu pairs at 4.12 Å, all at 7.10 Å and all at 7.73 Å", "energy_meV_per_magnetic_atom": -2.8}, {"order": "spins opposed in all of the Pu–Pu pairs at 4.12 Å, none at 7.10 Å and none at 7.73 Å", "energy_meV_per_magnetic_atom": -2.6}, {"order": "parallel spins", "energy_meV_per_magnetic_atom": 0}]}, "ground_state": {"method": "r²SCAN+rVV10", "program": "dft", "energy_above_hull_meV_per_atom": 0}, "notes_on_the_results": {"notes": ["By their coarse meshes of k-points, the list's energies can be several meV off.", "Spins are opposed in all of the Pu–Pu pairs at 4.12 Å. The spins form alternating (110) layers, 3.5 Å apart.", "This is the lowest state found from eight collinear starts. The list's distances and energies, per Pu, are from rougher runs with fewer k-points, on the structure relaxed from parallel spins. With the two compared states relaxed and with the full k-points, this state lies 3.4 meV per Pu below parallel spins. The list leaves out further states, from −1.1 up."]}}